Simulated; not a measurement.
{"formula": "Ba3ZnOs2O9", "space_group": "P6_3/mmc", "property": "effective masses", "method": {"name": "r²SCAN without spin–orbit coupling or phonons, as the bare bands' conductivity masses, averaged over each edge's carriers at 300 K", "program": "The DFT code and BoltzTraP2 26.3.1"}, "notes": ["A carrier's mass is the harmonic mean over directions.", "The distance to the next band is the least at one k-point, among the states within 0.1 eV of the edge.", "The masses are averaged over magnetic domains.", "Spin–orbit coupling on its heavy atoms can change the masses markedly.", "The moments are held in their order, which a real crystal may have lost at 300 K. Another order, even of nearly the same energy, can halve or double a heavy mass.", "Values are capped at 50 mₑ. A heavier mass is only rough, and the interpolation's noise can make it far too light.", "The remaining notes are on the crystal's structure and ground state.", "With spin–orbit coupling a gap in r²SCAN is usually too narrow, so it needn't be nearer the real one than the gap without.", "The magnetic orders were compared without spin–orbit coupling, which is strong on Os, and can change which is lowest.", "r²SCAN can choose the wrong magnetic order, or give one to a crystal that really has none."], "caution": "Some of these results are doubtful; see the notes after them.", "values": {"electron_mass_mₑ": 8.9, "electron_masses_by_direction_mₑ": {"in the ab plane": 6.3, "along c": "over 50"}, "electron_density_of_states_mass_mₑ": 9.8, "effective_density_of_conduction_states_at_300_K_per_cm3": 7.7e+20, "distance_to_the_next_conduction_band_of_its_spin_eV": 0.0, "hole_mass_mₑ": 5.5, "hole_masses_by_direction_mₑ": {"in the ab plane": 3.9, "along c": 24}, "hole_density_of_states_mass_mₑ": 8.3, "effective_density_of_valence_states_at_300_K_per_cm3": 6e+20, "distance_to_the_next_valence_band_of_its_spin_eV": 0.0}, "structure": {"cell": {"a": 5.797, "c": 14.104}, "sites": [["Ba", "2b", 0, 0, 0.25], ["Ba", "4f", "1/3", "2/3", 0.0875], ["Zn", "2a", 0, 0, 0], ["Os", "4f", "1/3", "2/3", 0.6598], ["O", "6h", 0.5089, 0.0178, 0.25], ["O", "12k", 0.1732, 0.3464, 0.5849]], "relaxed_in": "r²SCAN", "starting_structure": "a calculated one from the Open Quantum Materials Database"}, "ground_state": {"method": "r²SCAN", "program": "dft", "energy_above_hull_meV_per_atom": 0, "magnetic_order": "antiferromagnetic"}, "notes_on_the_results": {"notes": ["Electrons: 6.32 mₑ in the ab plane and 51 along c, with a harmonic mean of 8.93. Their density-of-states mass, with all bands and valleys, is 9.81 mₑ. Two bands of one spin meet at the edge, to within 5 meV.", "Two bands of one spin meet at the valence top, to within 5 meV.", "The gap of these bands, 1.20 eV, is well under HSE06's, 2.40, so their edges may be other states than the real ones, or have other shapes.", "The magnetic cell is twice as large as the crystal's primitive cell. That folds the bands, so the next band can be the same one, brought from another wavevector.", "The remaining notes are on the crystal's structure and ground state.", "The ground state's band edges weren't searched for again with spin–orbit coupling, so its gap with that may be too wide.", "Without a U, the gap in r²SCAN of a compound with moments on an open d shell can be several times too narrow."], "on_the_method": {"known_error": "We have no test on magnets or on bands as narrow as its electrons' and holes', whose masses depend strongly on the functional, and whose real carriers often hop as small polarons."}}, "run_times": {"this_property": ["r²SCAN single point with band energies, 7 runs (60 atoms, 72 k-points, spin-polarised): from 1.7 min (bands at 18 k-points) to 8.2 min (bands at 160 k-points) on 16 vCPUs, summing to 36 min.", "BoltzTraP2, band interpolation and Boltzmann transport (60 atoms, 44 bands, 220 irreducible k-points): 6 s on 4 vCPUs (Intel Xeon).", "Together these used 9.6 vCPU-hours."]}}